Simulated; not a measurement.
{"formula": "Li2MnSiO4(CO3)", "space_group": "P2_1/m", "property": "relaxed structure and formation energy", "method": {"name": "r²SCAN+U (U = 1.7 eV on Mn)", "program": "dft", "known_error": "On oxides and halides with a U in our tests, it missed measured formation enthalpies by 0.03 eV per atom and volumes by 1% on average. Its competing phases and elements may have used any of our builds. Put on one zero, their energies agreed within 0.13 meV per atom in nine of ten, but about one magnetic run in fifty ended in another state."}, "notes": ["A learned potential took the relaxation's first steps, and DFT finished it. No distortion of lower symmetry was looked for, except any that an order of spins or orbitals brings, so the crystal may be unstable against one.", "The hull is built from a list of measured and predicted phases of these elements, in the same method. Most of those were relaxed by a learned potential and then loosely by DFT, which in a few left the potential's cell as it was.", "The energies of the metals with a U, and of O₂, F₂ and Cl₂, each have a shift that is fitted to measured formation enthalpies.", "A label such as O1 counts that element's sites, in the structure's order.", "Its gap is called direct or indirect in the zone of the magnetic cell, which is twice as large as the crystal's primitive cell and folds its bands.", "In our tests on oxides, the gap in r²SCAN with a U missed measured ones by 0.5 eV on average, and was about as often too wide as too narrow.", "r²SCAN+U can choose the wrong magnetic order, or give one to a crystal that really has none."], "values": {"formation_energy_eV_per_atom": -2.215, "energy_above_hull_meV_per_atom": 73, "band_gap_eV": 2.34, "gap_is_direct": true, "least_direct_gap_eV": 2.34, "density_g_per_cm3": 2.88, "volume_Å3_per_atom": 10.61, "magnetic_order": "antiferromagnetic", "kind_of_order_is_decided_in_this_method": true, "net_moment_μB_per_formula_unit": 0.0, "dimensions_of_bonding": 3, "is_polar": false, "nearest_neighbours_Å": {"C–O": 1.24, "Si–O": 1.61, "Mn–O": 1.85, "Li–O": 1.97}, "neighbours": {"Li": "6 O at 1.97 to 2.51 Å", "Mn": "6 O at 1.85 to 1.99 Å [MnO₆ octahedron, angles 66 to 107°]", "Si": "4 O (2 at 1.61, 1 at 1.63 and 1 at 1.64 Å) [SiO₄ tetrahedron, angles 104 to 112°]", "C": "3 O (1 at 1.24, 1 at 1.30 and 1 at 1.31 Å)", "O1 and O4": "1 C at 1.30 to 1.31 Å, 1 Mn at 1.98 to 1.99 Å (C–O–Mn 91°) and 2 Li at 2.27 to 2.39 Å", "O2": "1 C at 1.24 Å and 2 Li at 1.97 Å", "O3": "1 Si at 1.64 Å, 1 Mn at 1.88 Å (Si–O–Mn 126°) and 2 Li at 2.51 Å", "O5": "1 Si at 1.63 Å, 1 Mn at 1.87 Å and 2 Li at 2.07 Å", "O6": "1 Si at 1.61 Å, 1 Mn at 1.85 Å and 1 Li at 2.07 Å"}, "shortest_distances_of_other_pairs_Å": {"Li–Mn": 2.71, "Li–Li": 3.03, "Mn–Si": 3.15, "Li–Si": 3.21, "Si–Si": 3.95}, "lowest_mixture_of_other_formulas": [{"formula": "Li2CO3", "space_group": "C2/c", "share_of_atoms": 0.5, "formation_energy_eV_per_atom": -2.098, "structure_is_from": "the Materials Project"}, {"formula": "MnO2", "space_group": "P4_2/mnm", "share_of_atoms": 0.25, "formation_energy_eV_per_atom": -1.836, "structure_is_from": "the Materials Project"}, {"formula": "SiO2", "space_group": "P3_221", "share_of_atoms": 0.25, "formation_energy_eV_per_atom": -3.12, "structure_is_from": "the Materials Project"}], "energy_above_that_mixture_meV_per_atom": 73}, "structure": {"cell": {"a": 4.969, "b": 6.242, "c": 8.229, "beta": 94.07}, "sites": [["Li", "4f", 0.227, 0.0077, 0.2572], ["Mn", "2e", 0.1964, 0.25, 0.8356], ["Si", "2e", 0.7174, 0.25, 0.077], ["C", "2e", 0.2735, 0.25, 0.5517], ["O", "2e", 0.0362, 0.25, 0.6083], ["O", "2e", 0.3152, 0.25, 0.4047], ["O", "2e", 0.3878, 0.25, 0.0416], ["O", "2e", 0.4666, 0.25, 0.669], ["O", "2e", 0.8433, 0.25, 0.8992], ["O", "4f", 0.1773, 0.5457, 0.8166]], "relaxed_in": "r²SCAN+U (U = 1.7 eV on Mn)", "before_relaxation": {"source": "a calculated one from the Alexandria database", "space_group": "P2_1/m", "cell": {"a": 5.062, "b": 6.325, "c": 8.375, "beta": 94.07}, "sites": [["Li", "4f", 0.2285, 0.0103, 0.2536], ["Mn", "2e", 0.1971, 0.25, 0.8377], ["Si", "2e", 0.7176, 0.25, 0.076], ["C", "2e", 0.2726, 0.25, 0.5525], ["O", "2e", 0.038, 0.25, 0.6092], ["O", "2e", 0.3121, 0.25, 0.4063], ["O", "2e", 0.3903, 0.25, 0.0444], ["O", "2e", 0.4652, 0.25, 0.6679], ["O", "2e", 0.8394, 0.25, 0.8987], ["O", "4f", 0.1755, 0.547, 0.818]]}}, "notes_on_the_results": {"notes": ["Through its 6 O, Li shares faces with 1 Li and 1 Mn, an edge with 1 Li, and corners with 2 Mn, 3 Si and 3 C. Through its 6 O, Mn shares faces with 2 Li, an edge with 1 C, and corners with 4 Li and 4 Si. Through its 4 O, Si shares corners with 6 Li and 4 Mn. Through its 3 O, C shares an edge with 1 Mn, and corners with 6 Li.", "The formation energy is relative to bcc Li, Mn's fitted energy, diamond Si, graphite and O₂'s fitted energy.", "No other structure of this formula was found to lie lower.", "Occupations of the d shells' natural orbitals, out of 1 for each spin, with U = 1.7 eV on Mn: Mn, majority 1.00, 0.99 × 2, 0.51, 0.47 and minority 0.32, 0.31, 0.13, 0.12, 0.10."]}, "run_times": {"relaxation_and_ground_state": ["The learned potential PET-OMat, first guess at the structure, which DFT may not use (24 atoms): 13 s on 4 vCPUs (AMD EPYC).", "r²SCAN+U single point, 7 runs (24 atoms): from 5 s (24 k-points, light settings) to 10 s (36 k-points, spin-polarised) on 4 vCPUs (AMD EPYC), summing to 50 s.", "r²SCAN+U single point, 11 runs (spin-polarised): from 4 s (48 atoms, 12 k-points, light settings) to 38 s (48 atoms, 80 k-points) on 16 vCPUs, summing to 2.2 min.", "r²SCAN+U relaxation (24 atoms, 36 k-points, spin-polarised, 7 steps): 8 s on 16 vCPUs (AMD EPYC).", "r²SCAN+U single point with band energies, 2 runs (48 atoms, 80 k-points, spin-polarised): 89 s (bands at 52 k-points) and 1.9 min (bands at 125 k-points) on 16 vCPUs (Intel Xeon).", "Together these used 95 vCPU-minutes."]}}